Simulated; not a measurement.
{"formula": "LaFeSi", "space_group": "Pnma", "property": "plasma frequency and Fermi velocity", "method": {"name": "r²SCAN", "program": "The DFT code and BoltzTraP2 26.3.1", "known_error": "In our tests on 28 metals, its plasma frequencies missed the measured ones by 13% in the median and were mostly too high, most of all in the magnets Fe and FeSn, at 1.7 and 2.6 times the measured."}, "notes": ["BoltzTraP2 interpolated the bands from 970 irreducible k-points. The sums over the Fermi surface are at 300 K, without spin–orbit coupling. The plasma frequency is Drude's, unscreened. All electrons are taken to have one mean free path λ, which isn't calculated. Correlations that make electrons heavier are left out.", "These are the figures of the magnetic order that is given, and can change much with that order.", "The remaining notes are on the crystal's structure and ground state.", "r²SCAN puts the magnetic metals Cr, Fe and Co too low in energy beside many of their compounds, so one that has been made can seem unstable, most of all where that element is among its competing phases.", "r²SCAN can give a metal moments that are too large, or that the real one lacks, and can choose the wrong order."], "caution": "The crystal's structure or ground state is in some doubt; see the notes after the results.", "structure": {"cell": {"a": 7.548, "b": 4.495, "c": 6.92}, "sites": [["La", "4c", 0.0228, 0.25, 0.1785], ["Fe", "4c", 0.3533, 0.25, 0.9271], ["Si", "4c", 0.1836, 0.25, 0.6079]], "relaxed_in": "r²SCAN", "starting_structure": "a guess, made by putting other elements into a known structure and scaling its cell"}, "values": {"plasma_frequency_eV": 1.56, "rms_fermi_velocity_1e5_m_per_s": 1.86, "resistivity_times_mean_free_path_1e-16_ohm_m2": 40.8, "lowest_plasma_frequency_eV": 1.36, "highest_plasma_frequency_eV": 1.82, "resistivity_times_mean_free_path_along_best_axis_1e-16_ohm_m2": 31.0, "resistivity_times_mean_free_path_along_worst_axis_1e-16_ohm_m2": 50.2}, "ground_state": {"method": "r²SCAN", "program": "dft", "energy_above_hull_meV_per_atom": 152, "magnetic_order": "antiferromagnetic"}, "notes_on_the_results": {"notes": ["The plasma frequency is 1.82 eV along a, 1.48 along c and 1.36 along b, with a root mean square of 1.56. On their own k-mesh, these sums have 0.53 states per eV and atom at the Fermi level.", "The resistivity times λ is 31.0 × 10⁻¹⁶ Ω m² along a, 46.7 along c and 50.2 along b, with a harmonic mean of 40.8.", "The remaining notes are on the crystal's structure and ground state.", "Another structure of this formula, one from the Materials Project in space group P4/nmm, lies 87 meV per atom below the crystal.", "In its magnetic order, a distortion shifts atoms by up to 0.01 Å, which is averaged out in the structure that is given."]}, "run_times": {"this_property": ["r²SCAN single point with band energies, 9 runs (24 atoms, 192 k-points, spin-polarised): from 89 s (bands at 54 k-points) to 3.7 min (bands at 144 k-points) on 16 vCPUs (Intel Xeon), summing to 27 min.", "BoltzTraP2, band interpolation and Boltzmann transport, 4 runs (24 atoms, 24 bands): from 4 s (350 irreducible k-points) to 8 s (970 irreducible k-points) on 4 vCPUs (Intel Xeon), summing to 23 s.", "Together these used 7.1 vCPU-hours."]}}